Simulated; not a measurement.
{"formula": "ZnSc2S4", "space_group": "Pnma", "property": "orbital make-up of the electronic states", "method": {"name": "r²SCAN, with Löwdin's projections of the states", "program": "our DFT code", "known_error": "In our tests on 61 crystals, our DFT code and VASP agreed within 0.05 eV on a centre and 1 point on a share nine times in ten, but another choice of orbitals often changes a share by 10 to 60% of itself, and typically moves a centre by 0.1 eV, or by 0.3 for an early metal's d and 0.7 for a metal's p."}, "notes": ["Our DFT code projects the states on free atoms' orbitals, made orthogonal by Löwdin's method, and our own script averages over energy, so counts and shares are approximate.", "A shell's centre is the mean energy of the middle 80% of its filled states, over all its element's atoms, and its marks are the means around their 10% and 90% points. Its count includes its share of the bonds, so a formally empty shell has one too.", "In our tests against measurement (in arXiv:1505.05245 and arXiv:2007.11150), r²SCAN put the d states of Zn and Cd 1.6 to 3.2 eV too high.", "Energies are from the valence-band top, and states are counted down to −17 eV. A shell may have gaps between its marks, so its centre is a mean and needn't be a level. Weight in a distant band can pull a mark far out, and the centre too.", "The shares of the highest filled and the lowest empty state are means over any states that are degenerate with them. Those within 0.3 eV can differ, since a flatter band nearby can outweigh that state.", "The rest of the states lies in shells that aren't named, such as most elements' outer s, or in no orbital, as between the atoms. Most metals' empty p shells aren't projected on, so their neighbours' counts and shares take in part of that weight.", "The d shell of Sc is wide enough to take in part of the neighbours' states, so its weight in the filled states can be too high.", "The remaining notes are on the crystal's structure and ground state.", "The gap in r²SCAN is typically 20 to 30% too narrow, by our tests."], "caution": "The crystal's structure or ground state is in some doubt; see the notes after the results.", "values": {"filled_shells": {"Zn 3d": {"electrons_per_atom": 10.0, "centre_eV": -6.25, "lower_mark_eV": -6.4, "upper_mark_eV": -5.6}, "Sc 3d": {"electrons_per_atom": 1.5, "centre_eV": null, "lower_mark_eV": null, "upper_mark_eV": -1.2}, "S 3p": {"electrons_per_atom": 4.9, "centre_eV": -2.26, "lower_mark_eV": -4.3, "upper_mark_eV": -0.8}}, "shares_within_0.3_eV_of_the_valence_band_top_percent": {"S 3p": 92, "Sc 3d": 4, "Zn 3d": 2, "the rest": 2}, "shares_within_0.3_eV_of_the_conduction_band_bottom_percent": {"Sc 3d": 84, "S 3p": 5, "the rest": 11}, "shares_of_the_highest_filled_state_percent": {"S 3p": 96, "Zn 3d": 2, "Sc 3d": 1, "the rest": 1}, "shares_of_the_lowest_empty_state_percent": {"Sc 3d": 82, "S 3p": 5, "the rest": 12}}, "structure": {"cell": {"a": 12.806, "b": 7.418, "c": 6.104}, "sites": [["Zn", "4c", 0.0909, 0.25, 0.4133], ["Sc", "4a", 0, 0, 0], ["Sc", "4c", 0.2619, 0.25, 0.0029], ["S", "4c", 0.0895, 0.25, 0.7842], ["S", "4c", 0.4246, 0.25, 0.2501], ["S", "8d", 0.1686, 0.0037, 0.2393]], "relaxed_in": "r²SCAN", "starting_structure": "a guess, made by putting other elements into another crystal's structure, and relaxing or resizing it with learned potentials"}, "ground_state": {"method": "r²SCAN", "program": "our DFT code", "energy_above_hull_meV_per_atom": 29, "magnetic_order": "none"}, "notes_on_the_results": {"notes": ["Part of Sc 3d lies far down, among the s bands, which pull its lower mark down to −9.5 eV, and can pull its centre too, which comes out at −2.85 eV, so neither is given as a value.", "The remaining notes are on the crystal's structure and ground state.", "Another structure of this formula, one from the Materials Project in space group Fd-3m, lies 26 meV per atom below the crystal."]}, "run_times": {"this_property": ["Our DFT code, r²SCAN single point with density of states (28 atoms, 48 k-points, 360-point k-mesh for the density of states): 62 s on 16 vCPUs (Intel Xeon)."]}}